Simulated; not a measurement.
{"formula": "Ca2SiO4", "space_group": "Pnma", "property": "orbital make-up of the electronic states", "method": {"name": "r²SCAN, with Löwdin's projections of the states", "program": "our DFT code", "known_error": "In our tests on 61 crystals, our DFT code and VASP agreed within 0.05 eV on a centre and 1 point on a share nine times in ten, but another choice of orbitals often changes a share by 10 to 60% of itself, and typically moves a centre by 0.1 eV, or by 0.3 for an early metal's d and 0.7 for a metal's p."}, "notes": ["Our DFT code projects the states on free atoms' orbitals, made orthogonal by Löwdin's method, and our own script averages over energy, so counts and shares are approximate.", "A shell's centre is the mean energy of the middle 80% of its filled states, over all its element's atoms, and its marks are the means around their 10% and 90% points. Its count includes its share of the bonds, so a formally empty shell has one too.", "What a shell has below the lowest energy that is counted, as in the 2s bands of N, O and F, is left out, so its count can be short.", "Energies are from the valence-band top, and states are counted down to −12 eV. A shell may have gaps between its marks, so its centre is a mean and needn't be a level. Weight in a distant band can pull a mark far out, and the centre too.", "The shares of the highest filled and the lowest empty state are means over any states that are degenerate with them. Those within 0.3 eV can differ, since a flatter band nearby can outweigh that state.", "The empty d shell of Ca is projected on for the shares, and not for the counts.", "The d shell of Ca is wide enough to take in part of the neighbours' states, so its weight in the filled states can be too high.", "The remaining notes are on the crystal's structure and ground state.", "A crystal with this formula and space group has been made, but this one began from another, predicted structure, and needn't have the same arrangement of atoms.", "The gap in r²SCAN is typically 20 to 30% too narrow, by our tests."], "caution": "Some of these results are doubtful; see the notes after them.", "structure": {"cell": {"a": 9.698, "b": 7.015, "c": 5.345}, "sites": [["Ca", "4a", 0, 0, 0], ["Ca", "4c", 0.151, 0.25, 0.4904], ["Si", "4c", 0.3211, 0.25, 0.9917], ["O", "4c", 0.1527, 0.25, 0.9492], ["O", "4c", 0.3653, 0.25, 0.2892], ["O", "8d", 0.1181, 0.5609, 0.356]], "relaxed_in": "r²SCAN", "starting_structure": "a calculated one from the Materials Project"}, "values": {"filled_shells": {"Si 3p": {"electrons_per_atom": 0.9, "centre_eV": -3.64, "lower_mark_eV": -4.1, "upper_mark_eV": -2.4}, "O 2p": {"electrons_per_atom": 5.3, "centre_eV": -2.09, "lower_mark_eV": -4.4, "upper_mark_eV": -0.5}}, "shares_within_0.3_eV_of_the_valence_band_top_percent": {"O 2p": 96, "Ca 3d": 2, "the rest": 2}, "shares_within_0.3_eV_of_the_conduction_band_bottom_percent": {"Ca 3d": 7, "O 2p": 3, "the rest": 91}, "shares_of_the_highest_filled_state_percent": {"O 2p": 98, "Ca 3d": 1, "the rest": 1}, "shares_of_the_lowest_empty_state_percent": {"Ca 3d": 5, "O 2p": 1, "the rest": 94}}, "ground_state": {"method": "r²SCAN", "program": "our DFT code", "energy_above_hull_meV_per_atom": 40, "magnetic_order": "none"}, "notes_on_the_results": {"notes": ["The rest of the states lies in shells that aren't named, such as most elements' outer s, or in no orbital, as between the atoms. At the conduction-band bottom it is so large that the named shells are a poor description. Most metals' empty p shells aren't projected on, so their neighbours' counts and shares take in part of that weight.", "The remaining notes are on the crystal's structure and ground state.", "The crystal lies 40 meV per atom above another structure of this formula, a measured one (COD 9014595) in space group Pnma too but with its atoms arranged differently."]}, "run_times": {"this_property": ["Our DFT code, r²SCAN single point with density of states, 2 runs (28 atoms, 60 k-points, 528-point k-mesh for the density of states): 35 to 40 s each on 16 vCPUs (AMD EPYC).", "Of these, the runs added for the analysis of the shells (methods run: r²SCAN) used 9.3 vCPU-minutes.", "Of these, the runs added for the analysis of the band edges (methods run: r²SCAN) used 11 vCPU-minutes.", "A calculation may also rest on runs that weren't added for it."]}}